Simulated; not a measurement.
{"formula": "Mg2ZnSe2S", "space_group": "Cmc2_1", "property": "point defect", "of": {"defect": "Al on Zn's site"}, "method": {"name": "r²SCAN supercell at one k-point, searched from several starting structures in PBEsol, corrected for its size, and set against HSE06's band edges", "program": "VASP 6.6.1, with our DFT code for the band edges and the permittivity, and pydefect 0.10.1 for the correction"}, "notes": ["Charges from +1 to −1 were calculated, in a supercell of 48 atoms whose images lie 9.6 Å apart. There, at one mean-value k-point, away from Γ, VASP relaxed twelve defect structures with PBEsol, and then, with r²SCAN, the best at each charge that the defect held. A relaxation stops, often at its first step in the second functional, once it is predicted to gain under 4 meV more in the first or 8 meV in the second, and that gain is counted. One that runs out of steps may have up to 50 meV left. The size correction (after Kumagai and Oba) uses a static permittivity of 7.2 to 7.8 by axis.", "The remaining notes are on the crystal's structure and ground state.", "The gap in r²SCAN is typically 20 to 30% too narrow, by our tests."], "caution": "Some of these results are doubtful; see the notes after them.", "structure": {"cell": {"a": 12.335, "b": 7.063, "c": 6.575}, "sites": [["Mg", "8b", 0.1598, 0.1744, 0], ["Zn", "4a", 0, 0.3483, 0.4813], ["Se", "8b", 0.1596, 0.1752, 0.6086], ["S", "4a", 0, 0.3472, 0.1233]], "relaxed_in": "r²SCAN", "starting_structure": "a calculated one from the Alexandria database"}, "values": {"host_band_gap_eV": 3.53, "stable_charges": [1, 0], "further_charges_may_be_stable": true, "transition_levels": [{"charges": "+1/0", "above_valence_band_eV": null, "below_conduction_band_eV": null}], "formation_energy_with_fermi_level_at_valence_band_top_eV": {"+1": -2.26, "0": null, "-1": 4.95}, "formation_energy_with_fermi_level_in_mid_gap_eV": -0.49, "growth_for_these_energies": {"favours_the_defect": "most", "chemical_potentials_from_elements_at_0_K_eV": {"Al": -0.07, "Zn": 0.0}, "in_equilibrium_with": ["the phases into which the crystal would decompose, in its place", "elemental Zn", "solid ZnSe from the Materials Project", "solid ZnAl₂Se₄ from the Materials Project"]}, "unpaired_electrons": {"+1": 0, "0": 1}}, "ground_state": {"method": "r²SCAN", "program": "our DFT code", "energy_above_hull_meV_per_atom": 30, "magnetic_order": "none"}, "notes_on_the_results": {"notes": ["Aligned by the mean electrostatic potential, HSE06's valence-band top lies 0.38 eV below r²SCAN's, and its conduction-band bottom 0.04 eV above r²SCAN's, whose gap is 3.12 eV with the supercell's settings. Unless it is said below, a deep level stays put while those edges move, so its depth changes by that edge's shift.", "It isn't known whether the defect can turn negative.", "At a charge of +1, it has 2 S at 2.28 Å and 2 Se at 2.39 Å, where Zn had 2 S at 2.35 Å and 2 Se at 2.46 Å. At a charge of 0 the defect has the localised electron. 30% of its orbital is on one Al, with 31% in all on two S and 15% on one Se nearby. The Al's 2 bonds to S, of 2.28 Å, lengthen by 0.11 Å, and its 2 bonds to Se, of 2.39 Å, lengthen by between 0.11 and 0.27 Å. The Al moves 0.47 Å relative to those neighbours.", "At a charge of −1 it or the atoms near it can rearrange, but the best such structure that was found misses being stable by 0.24 eV where it comes nearest: it has 2 S at 2.38 to 2.46 Å, 1 Se at 2.51 Å and 1 Mg at 2.77 Å, where Zn had 2 S at 2.35 Å and 2 Se at 2.46 Å (of which 1 Se is now 3.89 Å away), and lies 1.5 Å off the site.", "These energies put the crystal 30 meV per atom above its competing phases of other formulas, so it is taken as level with them, which narrows the chemical potentials' range or fixes them.", "These further numbers aren't settled. The distortion that traps the electron costs 1.35 eV, so that its light would peak at 2.09 eV.", "At a charge of 0 the electron is loosely trapped. In our tests such ones came out up to 1.1 eV deeper than in HSE06, so that charge's energy and levels aren't settled.", "These numbers aren't settled, and are only for information. With the Fermi level at the valence-band top, the formation energy came out at 1.18 eV at a charge of 0. A localised carrier's energy is from an orbital of the distorted cell without it, and moves with its band edge from r²SCAN to HSE06. Counted from the valence-band top, the runs put the level (+1/0) at 3.44 eV.", "With the Fermi level less than 2.26 eV above the valence-band top its energy is below zero, so it would form until it had pushed the Fermi level back.", "Only the nearest neighbours are listed, so longer bonds may be left out. HSE06 often makes so wide a gap too narrow, by a few tenths of an eV or, in the widest, by over 2 eV, so levels may lie further from one edge or both than is given, and one just inside the true gap may be missed. The edges' error also passes into the formation energies of charged states, and of those with a shallow or localised carrier."], "on_the_method": {"known_error": "Twenty donors' levels were 0.15 eV from measured ones on average, but the seven deeper than 0.1 eV were 0.4 off and the worst 1.4; formation energies were 0.5 eV off for Schottky and Frenkel pairs, nearly all in halides, and a like calculation of neutral oxygen vacancies was 0.8 eV off."}}, "run_times": {"this_property": ["Our DFT code, r²SCAN single point (12 atoms, 36 k-points): 10 s on 4 vCPUs (AMD EPYC).", "Our DFT code, HSE06 single point (12 atoms, 3×3×3 k-mesh): 38 s on 16 vCPUs (AMD EPYC).", "Our DFT code, r²SCAN single point with band energies (12 atoms, 64 k-points, bands at 4 k-points): 14 s on 4 vCPUs (AMD EPYC).", "Our DFT code, r²SCAN DFPT Γ-point phonons, permittivity and Born charges with their ground state (12 atoms, 36 k-points, further k-points of its own for the field's response): 40 s on 16 vCPUs (AMD EPYC).", "pydefect, finite-size charge corrections, 15 runs: 2 to 4 s each on 4 vCPUs (AMD EPYC), summing to 39 s.", "Its runs, timed or not, include those on the perfect crystal, and any on an element, but not those behind its hull of competing phases."]}}